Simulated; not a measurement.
{"formula": "Ba2RhPtIn6", "space_group": "Immm", "property": "orbital make-up of the electronic states", "method": {"name": "r²SCAN, with Löwdin's projections of the states", "program": "our DFT code", "known_error": "In our tests on 61 crystals, our DFT code and VASP agreed within 0.05 eV on a centre and 1 point on a share nine times in ten, but another choice of orbitals often changes a share by 10 to 60% of itself, and typically moves a centre by 0.1 eV, or by 0.3 for an early metal's d and 0.7 for a metal's p."}, "notes": ["Our DFT code projects the states on free atoms' orbitals, made orthogonal by Löwdin's method, and our own script averages over energy, so counts and shares are approximate.", "A shell's centre is the mean energy of the middle 80% of its filled states, over all its element's atoms, and its marks are the means around their 10% and 90% points. Its count includes its share of the bonds, so a formally empty shell has one too.", "Energies are from the Fermi level, and states are counted down to −12 eV, or −17 for Ba 5p, In 5s and In 5p. A shell may have gaps between its marks, so its centre is a mean and needn't be a level. Weight in a distant band can pull a mark far out, and the centre too.", "Densities of states are of both spins, and are converged to about 5%, except beside narrow peaks and in dips. Those at the Fermi level are averaged over about 0.1 eV, so beside a steep edge they take in its tail.", "The rest of the states lies in shells that aren't named, such as most elements' outer s, or in no orbital, as between the atoms. Most metals' empty p shells aren't projected on, so their neighbours' counts and shares take in part of that weight.", "The empty d shell of Ba is projected on for the shares, and not for the counts.", "The d shell of Ba is wide enough to take in part of the neighbours' states, so its weight at the Fermi level can be too high.", "These states are calculated without spin–orbit coupling, which would split Ba 5p, In 5p and Pt 5d."], "values": {"filled_shells": {"Ba 5p": {"electrons_per_atom": 5.9, "centre_eV": -14.49, "lower_mark_eV": -14.7, "upper_mark_eV": -14.3}, "Rh 4d": {"electrons_per_atom": 8.5, "centre_eV": -3.0, "lower_mark_eV": -4.4, "upper_mark_eV": -1.3}, "Pt 5d": {"electrons_per_atom": 9.0, "centre_eV": -4.18, "lower_mark_eV": -5.6, "upper_mark_eV": -2.7}, "In 5s": {"electrons_per_atom": 1.3, "centre_eV": -5.97, "lower_mark_eV": -8.1, "upper_mark_eV": -3.1}, "In 5p": {"electrons_per_atom": 2.2, "centre_eV": -2.92, "lower_mark_eV": -7.3, "upper_mark_eV": -0.6}}, "states_at_the_fermi_level_per_eV_per_atom": 0.34, "mean_states_per_eV_per_atom_in_ranges_from_the_fermi_level": {"−1.5 to 0 eV": 0.41, "−0.3 to 0 eV": 0.28, "0 to 0.3 eV": 0.55, "0 to 1.5 eV": 0.67}, "shares_at_the_fermi_level_percent": {"In 5p": 44, "Ba 5d": 24, "Rh 4d": 12, "In 5s": 7, "Pt 5d": 6, "the rest": 6}, "states_at_the_fermi_level_per_eV_per_atom_of_its_element": {"Ba 5d": 0.41, "Rh 4d": 0.42, "Pt 5d": 0.21, "In 5s": 0.042, "In 5p": 0.25}}, "structure": {"cell": {"a": 7.371, "b": 7.406, "c": 10.346}, "sites": [["Ba", "4i", 0, 0, 0.2918], ["Rh", "2b", 0, 0.5, 0.5], ["Pt", "2d", 0.5, 0, 0.5], ["In", "4j", 0.5, 0, 0.2478], ["In", "8n", 0.217, 0.2131, 0]], "relaxed_in": "r²SCAN", "starting_structure": "a calculated one from the Alexandria database"}, "ground_state": {"method": "r²SCAN", "program": "our DFT code", "energy_above_hull_meV_per_atom": 123, "magnetic_order": "none"}, "notes_on_the_results": {"notes": ["Within 1.5 eV of the Fermi level the density of states, per eV and atom and averaged over about 0.1 eV, is highest (0.88) at +0.45 eV. Within 1.5 eV of the Fermi level it is lowest (0.23) at −1.40 eV."]}, "run_times": {"this_property": ["Our DFT code, r²SCAN single point with density of states, 2 runs (10 atoms, 7×7×7 k-mesh, 13×13×13 k-mesh for the density of states): 34 to 67 s each on 16 vCPUs.", "Of these, the runs added for the analysis of the shells (methods run: r²SCAN) used 18 vCPU-minutes.", "Of these, the runs added for the analysis of the Fermi level (methods run: r²SCAN) used 9.1 vCPU-minutes.", "A calculation may also rest on runs that weren't added for it."]}}